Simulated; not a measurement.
{"formula": "AgCuHgSiSe4", "space_group": "I-4", "property": "point defect", "of": {"defect": "Se vacancy"}, "method": {"name": "r²SCAN supercell at one k-point, searched from several starting structures in PBEsol, corrected for its size, and set against HSE06's band edges", "program": "VASP 6.6.1, with our DFT code for the band edges and the permittivity, and pydefect 0.10.1 for the correction", "known_error": "Seven anion vacancies' levels were 0.6 eV from measured ones on average; formation energies were 0.5 eV off for Schottky and Frenkel pairs, nearly all in halides, and a like calculation of neutral oxygen vacancies was 0.8 eV off."}, "notes": ["Charges from +2 to −2 were calculated, in a supercell of 48 atoms whose images lie 10.8 Å apart. There, at one mean-value k-point, away from Γ, VASP relaxed 15 defect structures with PBEsol, and then, with r²SCAN, the best at each charge that the defect held. A relaxation stops, often at its first step in the second functional, once it is predicted to gain under 4 meV more in the first or 8 meV in the second, and that gain is counted. One that runs out of steps may have up to 50 meV left. The size correction (after Kumagai and Oba) uses a static permittivity of 11.9 to 18.4 by axis, from our DFT code's perturbation theory with r²SCAN. That functional gives this crystal a direct gap of only 0.17 eV, so the permittivity is a rough one, from a coarse k-mesh that avoids the points of high symmetry.", "The remaining notes are on the crystal's structure and ground state.", "r²SCAN puts Cu's and Ag's filled d levels too high, so such a compound's gap is typically 0.6 to 1.1 eV too narrow, and can close."], "caution": "Some of these results are doubtful; see the notes after them.", "structure": {"cell": {"a": 5.864, "c": 11.209}, "sites": [["Ag", "2a", 0, 0, 0], ["Cu", "2b", 0, 0, 0.5], ["Hg", "2c", 0, 0.5, 0.25], ["Si", "2d", 0, 0.5, 0.75], ["Se", "8g", 0.2034, 0.2641, 0.6251]], "relaxed_in": "r²SCAN", "starting_structure": "a calculated one from the Open Quantum Materials Database"}, "values": {"host_band_gap_eV": 0.85, "stable_charges": [2, 0], "transition_levels": [{"charges": "+2/0", "above_valence_band_eV": 0.14, "below_conduction_band_eV": 0.71}], "formation_energy_with_fermi_level_at_valence_band_top_eV": {"+2": 0.8, "0": 1.08, "-1": 2.27, "-2": 3.4}, "formation_energy_with_fermi_level_in_mid_gap_eV": 1.08, "growth_for_these_energies": {"favours_the_defect": "most", "chemical_potentials_from_elements_at_0_K_eV": {"Se": -0.54}, "in_equilibrium_with": ["the phases into which the crystal would decompose, in its place", "elemental Hg", "solid SiSe₂ from the Materials Project", "solid Ag₈SiSe₆ from Alexandria", "solid Cu₂HgSiSe₄ from the Materials Project"]}, "opposite_growth": {"chemical_potentials_from_elements_at_0_K_eV": {"Se": -0.48}, "in_equilibrium_with": ["the phases into which the crystal would decompose, in its place", "solid SiSe₂ from the Materials Project", "solid Ag₈SiSe₆ from Alexandria", "solid Hg₂SiSe₄ (structure by analogy)", "solid Cu₃SiSe₄ from OQMD"], "adds_to_formation_energy_eV": 0.06}}, "ground_state": {"method": "r²SCAN", "program": "our DFT code", "energy_above_hull_meV_per_atom": 8, "magnetic_order": "none"}, "notes_on_the_results": {"notes": ["Aligned by the mean electrostatic potential, HSE06's valence-band top lies 0.51 eV below r²SCAN's, and its conduction-band bottom 0.17 eV above r²SCAN's, whose gap is 0.17 eV with the supercell's settings. These values leave out spin–orbit coupling, which narrows the ground state's gap by 0.04 eV. Unless it is said below, a deep level stays put while those edges move, so its depth changes by that edge's shift.", "The level (+2/0) takes more than one electron at once (negative U), and there the charge +1 lies at most 0.14 eV higher (as 0 with a free hole). No negative state was found to be stable in the gap (though the crossing (0/−1) lies only 0.34 eV inside the conduction band).", "At a charge of +2, its nearest Si (at first 2.30 Å away) moves about 0.6 Å outwards, its nearest Cu (at first 2.41 Å away) moves about 0.7 Å outwards, its nearest Ag (at first 2.63 Å away) moves about 0.65 Å outwards, and its nearest Hg (at first 2.72 Å away) moves about 0.6 Å outwards. At a charge of 0, one Hg atom nearby moves 2.7 Å, into the empty site, and then has 1 Si at 2.65 Å, 1 Cu at 2.70 Å and 1 Ag at 2.93 Å.", "At a charge of −2 it or the atoms near it can rearrange, but the best such structure that was found misses being stable by 0.62 eV where it comes nearest: one Hg atom nearby moves 1.6 Å towards the site, and then has 1 Cu at 2.69 Å, 2 Ag at 2.79 to 3.18 Å and 2 Se at 3.15 to 3.25 Å.", "These energies put the crystal 8 meV per atom above its competing phases of other formulas, which is within the functional's error, so it is taken as level with them, which narrows the chemical potentials' range or fixes them.", "That near the valence-band top, and at so high a charge, (+2/0) may not lie in the gap at all, given the error of the correction for the cell's size.", "The level (+2/0) lies inside r²SCAN's own valence band, and would leave the gap if it moved with that edge to HSE06's. At a charge of 0 it has in effect become Hg on Se's site beside a vacancy of Hg. No barrier to that change was calculated, so a plain vacancy may persist, with other levels. Only the nearest neighbours are listed, so longer bonds may be left out."]}, "run_times": {"this_property": ["Our DFT code, r²SCAN single point (8 atoms, 4×4×4 k-mesh): 10 s on 4 vCPUs (AMD EPYC).", "Our DFT code, HSE06 single point with band energies, 2 runs (8 atoms, 75 k-points): 58 s (bands at 2 k-points) and 87 s (bands at 3 k-points) on 16 vCPUs (AMD EPYC).", "Our DFT code, HSE06 single point (8 atoms, 75 k-points): 43 s on 16 vCPUs (AMD EPYC).", "Our DFT code, r²SCAN single point with band energies (8 atoms, 5×5×5 k-mesh, bands at 4 k-points): 13 s on 4 vCPUs (AMD EPYC).", "Our DFT code, r²SCAN DFPT permittivity and Born charges with their ground state (8 atoms, 4×4×4 k-mesh): 3.9 min on 16 vCPUs (AMD EPYC).", "Our DFT code, r²SCAN DFPT Γ-point phonons with their ground state (8 atoms, 4×4×4 k-mesh): 9.1 min on 16 vCPUs (AMD EPYC).", "pydefect, finite-size charge corrections, 16 runs: 2 s each on 4 vCPUs, summing to 32 s.", "Its runs, timed or not, include those on the perfect crystal, and any on an element, but not those behind its hull of competing phases."]}}